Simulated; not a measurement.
{"formula": "KNaB2Cl8", "space_group": "R-3", "property": "band gap", "method": {"name": "HSE06, without phonons or spin–orbit coupling, but for the values that name the coupling", "program": "dft"}, "values": {"band_gap_eV": 7.49, "gap_type": "direct", "valence_top_at": "Γ", "conduction_bottom_at": "Γ", "least_direct_gap_eV": 7.49, "band_gap_with_spin_orbit_eV": 7.46}, "structure": {"cell": {"a": 6.015, "c": 26.213}, "sites": [["K", "3a", 0, 0, 0], ["Na", "3b", 0, 0, 0.5], ["B", "6c", 0, 0, 0.2542], ["Cl", "6c", 0, 0, 0.3247], ["Cl", "18f", 0.0284, 0.3059, 0.7691]], "relaxed_in": "r²SCAN+rVV10", "starting_structure": "a calculated one from the Alexandria database"}, "ground_state": {"method": "r²SCAN+rVV10", "program": "dft", "energy_above_hull_meV_per_atom": 0, "band_gap_eV": 6.71, "magnetic_order": "none"}, "notes_on_the_results": {"notes": ["The gap with spin–orbit coupling is HSE06's, less the 0.03 eV that the coupling takes from the gap in r²SCAN on this structure."], "on_the_method": {"known_error": "In our tests on 19 halides to which it gave over 6 eV, HSE06 was 2 eV narrower than the measured gap on average."}}, "run_times": {"this_property": ["HSE06 single point with band energies (12 atoms, 25 k-points, bands at 6 k-points): 27 s on 16 vCPUs (Intel Xeon).", "r²SCAN single point, 2 runs (12 atoms): 5 s (32 k-points) and 15 s (196 k-points) on 4 vCPUs (Intel Xeon).", "r²SCAN single point with band energies, 2 runs (12 atoms, 32 k-points): 15 s (bands at 41 k-points) and 17 s (bands at 50 k-points) on 4 vCPUs (Intel Xeon).", "r²SCAN+SOC single point with band energies (12 atoms, 32 k-points, with a search for the band edges over many further k-points): 17 s on 16 vCPUs (Intel Xeon).", "Together these used 15 vCPU-minutes.", "Of these, the runs added for a study of the band edges with spin–orbit coupling (methods run: r²SCAN, r²SCAN+SOC) used 8.0 vCPU-minutes.", "A calculation may also rest on runs that weren't added for it."]}}